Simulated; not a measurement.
{"formula": "Ba3Sn4Bi", "space_group": "I4/mcm", "property": "Mössbauer parameters", "of": {"nucleus": "119Sn"}, "method": {"name": "r²SCAN", "program": "dft", "known_error": "In our tests its isomer shifts missed 27 measured ones by 0.12 mm/s on average, and its splittings were typically a quarter off, and too large for tin(II)."}, "notes": ["The parameters are for atoms at rest. Velocities are for the γ ray of 23.87 keV. The splitting has the sign of eQVzz, for the excited level's tabulated quadrupole moment Q of −132 mb (Stone, IAEA, INDC(NDS)-0833, 2021).", "The isomer shift is against CaSnO₃ or SnO₂, from the density at the nucleus by a straight line that is fitted to the measured shifts of 27 sites. How well it ranks similar crystals hasn't been tested.", "Spin–orbit coupling is left out, which can move the gradients at and beside Sn and Bi. In our tests it moved some heavy elements' by next to nothing, and Bi's in Bi₂Se₃ by over half."], "structure": {"cell": {"a": 9.287, "c": 13.468}, "sites": [["Ba", "4a", 0, 0, 0.25], ["Ba", "8h", 0.1627, 0.6627, 0], ["Sn", "16l", 0.1419, 0.6419, 0.3026], ["Bi", "4c", 0, 0, 0]], "relaxed_in": "r²SCAN", "starting_structure": "a calculated one from the Materials Project"}, "values": {"sites": {"Sn": {"isomer_shift_mm_per_s": 2.3, "quadrupole_splitting_mm_per_s": -0.62, "Vzz_1e21_V_per_m2": 7.38, "asymmetry": 0.29, "Vzz_axis": "at 58° to its shortest bond (to Sn)"}}}, "ground_state": {"method": "r²SCAN", "program": "dft", "energy_above_hull_meV_per_atom": 25, "magnetic_order": "none"}, "notes_on_the_results": {"notes": ["By Löwdin's projections, Sn's valence shell holds 1.47 s and 2.64 p electrons, of which the p orbital along the axis of Vzz holds 0.81 electrons, and the two across it 0.91 each on average. These counts move charge from anions to cations, so they compare only between sites with like neighbours, and to about 0.03 electron. In our tests an imbalance of under 0.2 electron followed the gradient poorly. In a few test crystals an s electron was worth about +3.6 mm/s of shift, and a p electron −0.4."]}, "run_times": {"this_property": ["r²SCAN single point with electric field gradients, 2 runs (16 atoms): 8 s (200 k-points) and 21 s (7×7×7 k-mesh) on 16 vCPUs (AMD EPYC).", "r²SCAN single point (16 atoms, 200 k-points): 20 s on 16 vCPUs (AMD EPYC).", "Together these used 13 vCPU-minutes."]}}